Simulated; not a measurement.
{"formula": "MgGa2V3O8", "space_group": "C2/m", "property": "surface energy and band edges", "of": {"face": "(0 0 1)", "termination": "half a plane of Mg, with Ga at 0.64 Å beneath it as cut"}, "method": {"name": "r²SCAN on a slab, with HSE06 for the band edges that are marked so", "program": "dft", "known_error": "Magnets with a gap are untested, and on ten faces of other crystals ionisation energies were on average 0.8 eV too low in r²SCAN and 0.4 eV off in HSE06, and up to 1.7 and 1.1 too low."}, "notes": ["The slab was started in the crystal's magnetic order, and no other was tried at the face.", "The moments are sizes, for each element's outermost atoms, however deep those lie. Each is within a sphere whose radius is about 0.4 of its atom's shortest bond, so a change in that bond at the face changes the value by that alone.", "The cut leaves half of one plane on each side, and a face that ends in a whole plane can have very different values.", "The cut breaks 10.2 Mg–O (2.04 to 2.05 Å) and 6.8 Ga–O (1.90 Å) bonds per nm², for the two new faces together.", "The slab's atoms weren't shaken in DFT, so any distortion that orders the orbitals at the face may have been missed. In our tests with a U on six faces whose ions have a choice of orbitals, shaking lowered two surface energies, by 12 and 23%.", "The slab is bare and stoichiometric. A learned potential (PET-OMat) chose its cut and starting positions, from which r²SCAN relaxed it, with its middle held. A reconstruction may have been missed.", "The remaining notes are on the crystal's structure and ground state.", "r²SCAN can choose the wrong magnetic order, or give one to a crystal that really has none."], "caution": "Some of these results are doubtful; see the notes after them.", "values": {"surface_energy_J_per_m2": 1.51, "ionisation_energy_eV": 3.71, "electron_affinity_eV": 3.29, "ionisation_energy_hse06_eV": 4.44, "electron_affinity_hse06_eV": 2.8, "gap_at_face_eV": 0.42, "tensile_surface_stress_averaged_over_directions_N_per_m": 0.2, "outer_atoms_move_out_from_slab_middle_A": {"Mg": -0.1}, "moment_within_spheres_of_topmost_atoms_μB": {"V": 1.41}, "their_moment_within_spheres_in_the_crystal_μB": {"V": 1.68}}, "structure": {"cell": {"a": 10.129, "b": 5.835, "c": 5.925, "beta": 124.38}, "sites": [["Mg", "2a", 0, 0, 0], ["Ga", "4i", 0.3768, 0, 0.13], ["V", "2c", 0, 0, 0.5], ["V", "4f", 0.25, 0.25, 0.5], ["O", "4i", 0.245, 0, 0.2555], ["O", "4i", 0.2463, 0, 0.7412], ["O", "8j", 0.004, 0.2408, 0.2545]], "relaxed_in": "r²SCAN", "starting_structure": "a guess, made by putting other elements into another crystal's structure, and relaxing or resizing it with learned potentials", "slab": {"atoms": 140, "thickness_A": 24.5, "surface_cell": {"a": 5.85, "b": 10.1, "gamma": 90.0}}}, "ground_state": {"method": "r²SCAN", "program": "dft", "energy_above_hull_meV_per_atom": 0, "magnetic_order": "antiferromagnetic"}, "notes_on_the_results": {"notes": ["In r²SCAN+U (U = 1 eV on V) the crystal is a metal. Here it's relaxed and cut without the U, which our slabs keep only for closed shells, or for magnets with a clear gap. The slab's d or f electrons may still have settled in other orbitals than the crystal's, which isn't checked directly.", "Another cut of this face gives 1.51 J/m², as the mean of its two sides.", "The remaining notes are on the crystal's structure and ground state.", "The crystal's structure is within 0.1 Å of space group R-3m.", "In its magnetic order, a distortion strains the crystal by up to 0.6% and shifts atoms by up to 0.05 Å, which is averaged out in the structure that is given.", "Without a U, the gap in r²SCAN of a compound with moments on an open d shell can be several times too narrow."]}, "run_times": {"this_property": ["The learned potential PET-OMat, first guess at the structure, which DFT may not use (28 atoms): 10 s on 4 vCPUs (AMD EPYC).", "The learned potential PET-OMat, screening and relaxations of candidate slabs, 4 runs: from 1.9 min (at most 96 atoms, 1 face) to 11 min (at most 200 atoms, 7 faces) on 16 vCPUs (AMD EPYC), summing to 25 min.", "r²SCAN single point, 28 runs (spin-polarised): from 22 s (28 atoms, 5×5×5 k-mesh) to 27 min (84 atoms, 100 k-points, cell with vacuum) on 16 vCPUs, summing to 3.1 h.", "r²SCAN single point, 4 runs (140 atoms, 60 k-points, spin-polarised, cell with vacuum): 14 to 31 min each on 32 vCPUs, summing to 99 min.", "r²SCAN relaxation in a fixed cell, 12 runs (spin-polarised, cell with vacuum): from 2.4 min (84 atoms, 12 k-points, 7 steps) to 11 min (84 atoms, 28 k-points, 6 steps) on 16 vCPUs, summing to 63 min.", "r²SCAN relaxation in a fixed cell, 2 runs (140 atoms, 28 k-points, spin-polarised, cell with vacuum): 24 min (7 steps) and 29 min (6 steps) on 32 vCPUs (Intel Xeon).", "r²SCAN single point with band energies, 6 runs (spin-polarised): from 10 s (28 atoms, 24 k-points, bands at 1 k-point) to 16 min (140 atoms, 15 k-points, bands at 22 k-points, cell with vacuum) on 16 vCPUs, summing to 36 min.", "r²SCAN single point with band energies (140 atoms, 60 k-points, bands at 22 k-points, spin-polarised, cell with vacuum): 39 min on 32 vCPUs (Intel Xeon).", "HSE06 single point with band energies (28 atoms, 24 k-points, bands at 2 k-points, spin-polarised): 3.0 min on 16 vCPUs (Intel Xeon).", "HSE06 single point, 4 runs (spin-polarised, cell with vacuum): from 5.0 min (56 atoms, 9 k-points) to 12 min (84 atoms, 6 k-points) on 16 vCPUs, summing to 36 min.", "HSE06 single point, 2 runs (84 atoms, 8 k-points, spin-polarised, cell with vacuum): 18 to 19 min each on 32 vCPUs.", "Together these used 215 vCPU-hours.", "These runs were for 6 cuts of its faces together."]}}